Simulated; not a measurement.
{"material": "amorphous SiO₂/largely crystalline HfO₂ with an oxide layer of 75% B and 25% Ce", "family": "dipole layers between amorphous silica and largely crystalline hafnia", "design": {"dopant": "B", "codopant": "Ce", "share": 25}, "added_cations_1e14_per_cm2": {"B": 5.44, "Ce": 1.81}, "method": "Learned potentials made this structure. NEP89 quenched the two films, and PET-MAD relaxed them, and then, with every mass set to 25 u, melted the middle of the stack at 5000 K, held it at 3200 K for 4.5 ps, cooled it to 1400 K in 9 ps and then to 100 K, and relaxed it. r²SCAN at 500 eV (PAW, Γ point, dipole correction) then relaxed it for up to 12 steps, towards 0.12 eV/Å. Atoms tagged 0 stayed where the potentials put them, and those tagged 2 moved as one body. The undoped stacks' and crystalline oxides' values were calculated beforehand in the DFT code, with the same PAW files. A threshold shift is the vacuum step of a blank, which is the same stack with a layer of HfO₂, less this stack's.", "check_against_measurements": "This method missed its check: for six elements, differences between mean shifts were 0.32 V off, where 0.25 was allowed and predicting no change gives 0.44. That supports a large change's direction, and not its size. The other quantities are unchecked. No measured shift was compared for B. No measured shift was compared for Ce.", "limits": "There is no silicon channel, gate metal or fixed charge, and the layer was put at the interface by hand. The potentials have no explicit long-range electrostatics. PET-MAD's energies favour large dipoles more than r²SCAN's do, so it probably exaggerates differences between layers. The slab's free faces can set its gap. The melt's height is fixed by an assumed volume for each oxide, which the added thickness mostly repeats.", "note": "This is one small glass. Its step scatters from glass to glass by 0.6 to 1.2 V, depending on the layer, so only the mean of many is a prediction. A state's shares are as the DFT code divides it among the atoms, and another division would give other shares.", "zero_of_the_shifts": "The blank only adds HfO₂ to HfO₂, which should shift nothing, yet its vacuum step lies 0.26 ± 0.05 V from that of the stack with no layer, for an unknown cause. So the zero of these shifts is unsure by about that much, and those from the blank were mostly more negative than the measured ones.", "threshold_shift_of_all_cells_V": {"mean": -0.508, "standard_error": 0.073, "cells": 122, "mean_from_the_stack_with_no_layer": -0.241}, "r2SCAN": {"vacuum_step_hafnia_less_silica_eV": -1.622, "slab_gap_eV": 1.225, "highest_filled_state_shares": {"O": 0.95, "Si": 0.01, "Hf": 0.03, "B": 0.01, "Ce": 0.0}, "lowest_empty_state_shares": {"O": 0.03, "Si": 0.0, "Hf": 0.0, "B": 0.0, "Ce": 0.97}, "threshold_shift_V": -0.2, "largest_force_left_eV_per_angstrom": 1.07, "dopants": {"B": {"effective_coordination_number": 2.81, "oxygen_bond_angstrom": 1.353, "share_of_its_oxygens_on_Si": 0.19, "share_of_its_oxygens_on_Hf": 0.62}, "Ce": {"effective_coordination_number": 4.18, "oxygen_bond_angstrom": 2.192, "share_of_its_oxygens_on_Si": 0.5, "share_of_its_oxygens_on_Hf": 0.4}}, "Si_O_Si_bridges": 42, "oxygens_on_one_Si": 12, "O_O_bonds": 0}, "structure_from_the_learned_potentials": {"cell_angstrom": [10.5, 10.5, 29.0], "elements": "O O Si O O O O O O Si Si Si Si O O Si O Si O O O Si Si O O Si O O Si O O O O Si O Si Si O O Si O O O O O O O O Si O O O Si O O O O Si Si Si Si O Si Si O O O O O Si O O Hf O O Hf O Hf Hf O O O Hf Hf O O Hf O Hf O Hf O O O Hf O Hf O O O O O Hf O O O O O O O O O O O O O O O O Hf O O Hf Hf O O O Hf O O Hf Hf O O O Hf O O Hf Hf O Hf Hf Hf B O Ce O O O O O O O O O O B B Ce O O B B B", "tags": "110010010100100011101110111010101001111001101001011001010110000100111010212121212121211122222212111112212222111211112111111211222211222212212122111111111111111111111", "positions_angstrom": [[5.16, 0.026, 11.846], [4.575, 8.707, 9.942], [0.344, 5.976, 6.237], [9.718, 9.804, 5.425], [3.004, 2.296, 8.518], [4.152, 6.838, 7.923], [7.251, 0.693, 5.309], [9.761, 4.185, 10.855], [0.529, 8.757, 7.544], [6.883, 7.039, 12.349], [0.458, 9.596, 8.916], [3.5, 6.407, 6.496], [4.836, 1.635, 11.801], [6.832, 5.11, 6.787], [0.654, 3.058, 7.968], [5.507, 4.121, 6.655], [6.773, 10.315, 9.795], [10.418, 8.182, 10.66], [8.007, 5.505, 9.23], [6.113, 8.684, 7.929], [3.33, 1.835, 12.429], [4.129, 3.224, 9.362], [8.973, 5.574, 10.528], [4.323, 5.068, 6.04], [2.36, 7.8, 12.708], [1.203, 8.901, 13.057], [10.209, 7.437, 16.91], [5.189, 3.599, 8.163], [1.473, 1.98, 8.876], [5.562, 2.706, 5.783], [8.077, 6.089, 11.786], [8.28, 10.356, 7.513], [7.367, 0.822, 13.976], [6.818, 10.139, 8.196], [4.544, 0.043, 5.393], [1.799, 1.444, 12.04], [4.918, 4.54, 16.637], [6.696, 8.358, 11.453], [9.556, 9.222, 9.735], [5.759, 1.071, 5.946], [3.595, 9.379, 7.544], [3.554, 4.355, 10.32], [5.914, 2.49, 12.693], [9.48, 6.137, 7.166], [4.983, 5.621, 17.893], [8.721, 3.647, 7.517], [3.735, 7.748, 5.534], [1.497, 1.759, 10.489], [0.486, 8.895, 5.91], [0.682, 2.42, 12.691], [10.152, 6.653, 10.293], [1.92, 6.02, 6.714], [4.563, 8.34, 8.348], [8.614, 2.419, 12.234], [1.916, 9.595, 5.465], [4.927, 2.101, 10.278], [0.292, 7.362, 5.34], [5.772, 9.486, 10.766], [7.413, 2.3, 13.314], [8.717, 0.44, 6.041], [3.476, 9.358, 5.915], [0.119, 4.393, 5.758], [10.071, 3.192, 6.752], [9.938, 3.364, 12.25], [9.642, 1.796, 6.04], [0.574, 0.648, 8.54], [0.676, 8.685, 14.572], [1.55, 10.422, 12.585], [7.885, 3.351, 14.424], [8.234, 5.179, 7.654], [10.326, 8.409, 12.254], [5.866, 0.78, 7.543], [6.616, 5.861, 22.164], [7.258, 7.554, 13.853], [4.867, 6.975, 21.873], [6.732, 6.949, 18.283], [6.615, 4.488, 23.636], [4.899, 4.322, 19.566], [1.369, 3.198, 23.264], [6.486, 8.361, 19.783], [3.118, 4.489, 23.635], [9.974, 2.984, 19.805], [8.368, 8.448, 23.26], [5.848, 8.15, 15.462], [1.37, 9.703, 21.677], [3.021, 8.113, 19.255], [8.366, 4.26, 19.56], [10.039, 5.503, 20.029], [3.116, 5.861, 22.161], [3.117, 9.738, 23.636], [10.117, 0.615, 22.16], [10.117, 4.491, 23.637], [3.117, 2.048, 23.691], [6.617, 7.298, 23.689], [1.474, 9.651, 19.597], [1.369, 4.452, 21.68], [8.134, 4.16, 16.179], [6.59, 5.632, 20.024], [7.438, 7.271, 16.328], [5.749, 10.03, 15.077], [8.408, 2.899, 17.743], [8.365, 4.453, 21.681], [8.368, 3.197, 23.264], [1.435, 0.507, 18.089], [10.117, 2.05, 23.688], [3.116, 7.297, 23.686], [4.867, 1.726, 21.873], [10.117, 7.301, 23.688], [3.381, 5.856, 20.084], [0.282, 8.209, 19.083], [3.626, 4.627, 15.641], [8.366, 9.702, 21.676], [6.64, 1.466, 16.145], [1.532, 4.232, 14.755], [6.498, 0.342, 19.929], [3.188, 0.19, 20.06], [8.367, 6.977, 21.872], [3.119, 3.243, 19.505], [1.817, 6.047, 18.445], [6.542, 1.582, 18.133], [10.12, 0.224, 19.98], [6.545, 3.084, 19.573], [2.959, 1.93, 17.919], [6.617, 0.612, 22.163], [1.106, 3.07, 17.958], [4.862, 3.18, 17.587], [10.116, 9.741, 23.63], [1.368, 8.448, 23.26], [4.867, 9.699, 21.679], [1.369, 1.729, 21.873], [8.184, 9.598, 19.648], [1.19, 4.38, 19.498], [4.868, 4.45, 21.678], [6.618, 2.048, 23.689], [6.618, 9.739, 23.635], [4.868, 8.445, 23.262], [4.354, 7.156, 14.66], [8.367, 1.729, 21.872], [3.117, 0.612, 22.164], [10.108, 1.636, 18.298], [1.367, 6.978, 21.871], [4.808, 9.495, 19.347], [10.116, 5.863, 22.164], [4.868, 3.197, 23.262], [0.201, 4.55, 14.592], [4.686, 0.623, 18.066], [3.592, 6.138, 13.047], [8.758, 9.693, 15.582], [5.5, 6.186, 12.331], [10.156, 4.582, 13.337], [8.584, 7.911, 18.604], [10.007, 1.305, 16.142], [1.352, 8.774, 10.043], [8.3, 0.418, 18.165], [8.038, 5.355, 17.915], [2.702, 2.474, 16.01], [5.371, 8.383, 17.518], [6.577, 0.606, 15.089], [9.382, 0.267, 15.795], [9.363, 7.584, 15.022], [6.254, 4.733, 15.828], [9.892, 5.029, 15.599], [2.725, 6.721, 19.174], [2.568, 3.712, 15.51], [9.903, 7.766, 18.167]]}, "structure_after_r2SCAN": {"cell_angstrom": [10.5, 10.5, 29.0], "elements": "O O Si O O O O O O Si Si Si Si O O Si O Si O O O Si Si O O Si O O Si O O O O Si O Si Si O O Si O O O O O O O O Si O O O Si O O O O Si Si Si Si O Si Si O O O O O Si O O Hf O O Hf O Hf Hf O O O Hf Hf O O Hf O Hf O Hf O O O Hf O Hf O O O O O Hf O O O O O O O O O O O O O O O O Hf O O Hf Hf O O O Hf O O Hf Hf O O O Hf O O Hf Hf O Hf Hf Hf B O Ce O O O O O O O O O O B B Ce O O B B B", "tags": "110010010100100011101110111010101001111001101001011001010110000100111010212121212121211122222212111112212222111211112111111211222211222212212122111111111111111111111", "positions_angstrom": [[4.998, 0.042, 11.784], [4.591, 8.637, 9.962], [0.344, 5.976, 6.237], [9.718, 9.804, 5.425], [2.963, 2.402, 8.638], [4.152, 6.838, 7.923], [7.251, 0.693, 5.309], [9.609, 4.076, 10.956], [0.529, 8.757, 7.544], [6.889, 7.024, 12.236], [0.458, 9.596, 8.916], [3.5, 6.407, 6.496], [4.665, 1.632, 11.886], [6.832, 5.11, 6.787], [0.654, 3.058, 7.968], [5.507, 4.121, 6.655], [6.729, 10.325, 9.794], [10.439, 8.07, 10.573], [8.028, 5.489, 9.234], [6.113, 8.684, 7.929], [3.14, 1.794, 12.469], [4.144, 3.284, 9.382], [9.019, 5.533, 10.514], [4.323, 5.068, 6.04], [2.237, 7.688, 12.476], [1.098, 8.717, 12.99], [9.804, 7.291, 16.951], [5.189, 3.599, 8.163], [1.43, 1.992, 8.922], [5.562, 2.706, 5.783], [8.234, 6.26, 11.737], [8.28, 10.356, 7.513], [7.046, 0.557, 13.99], [6.818, 10.139, 8.196], [4.544, 0.043, 5.393], [1.626, 1.316, 12.083], [4.368, 4.088, 16.78], [6.687, 8.487, 11.598], [9.554, 9.114, 9.67], [5.759, 1.071, 5.946], [3.595, 9.379, 7.544], [3.603, 4.514, 10.331], [5.684, 2.428, 12.883], [9.48, 6.137, 7.166], [4.527, 5.193, 18.007], [8.721, 3.647, 7.517], [3.735, 7.748, 5.534], [1.43, 1.709, 10.524], [0.486, 8.895, 5.91], [0.448, 2.253, 12.685], [10.291, 6.506, 10.209], [1.92, 6.02, 6.714], [4.563, 8.34, 8.348], [8.339, 2.331, 12.39], [1.916, 9.595, 5.465], [4.857, 2.239, 10.412], [0.292, 7.362, 5.34], [5.742, 9.508, 10.788], [7.165, 2.102, 13.503], [8.717, 0.44, 6.041], [3.476, 9.358, 5.915], [0.119, 4.393, 5.758], [10.071, 3.192, 6.752], [9.693, 3.218, 12.337], [9.642, 1.796, 6.04], [0.574, 0.648, 8.54], [0.553, 8.344, 14.47], [1.432, 10.289, 12.627], [7.685, 3.009, 14.724], [8.234, 5.179, 7.654], [10.229, 8.32, 12.149], [5.866, 0.78, 7.543], [6.113, 5.489, 22.259], [7.11, 7.214, 13.837], [4.364, 6.602, 21.968], [6.244, 6.6, 18.34], [6.112, 4.116, 23.732], [4.448, 3.919, 19.677], [0.866, 2.825, 23.36], [5.984, 8.014, 19.829], [2.615, 4.116, 23.73], [9.477, 2.621, 19.862], [7.864, 8.075, 23.355], [5.542, 7.553, 15.324], [0.867, 9.33, 21.773], [2.531, 7.747, 19.319], [7.883, 3.871, 19.692], [9.57, 5.132, 20.162], [2.613, 5.489, 22.257], [2.614, 9.366, 23.731], [9.614, 0.242, 22.255], [9.614, 4.118, 23.732], [2.614, 1.675, 23.786], [6.114, 6.925, 23.784], [0.952, 9.276, 19.699], [0.866, 4.08, 21.776], [7.657, 4.22, 16.321], [6.068, 5.278, 20.141], [7.044, 6.523, 16.266], [5.569, 9.426, 14.885], [7.923, 2.652, 17.675], [7.862, 4.08, 21.777], [7.864, 2.825, 23.359], [0.909, 0.116, 18.2], [9.614, 1.677, 23.784], [2.613, 6.925, 23.782], [4.364, 1.354, 21.969], [9.614, 6.928, 23.783], [2.838, 5.476, 20.167], [-0.295, 7.853, 19.224], [2.972, 4.22, 15.972], [7.862, 9.33, 21.771], [6.096, 0.873, 16.165], [0.903, 3.557, 15.099], [6.02, -0.013, 19.987], [2.686, -0.168, 20.119], [7.864, 6.604, 21.968], [2.65, 2.856, 19.659], [1.295, 5.713, 18.517], [6.069, 1.22, 18.108], [9.619, -0.11, 20.077], [6.102, 2.709, 19.642], [2.503, 1.491, 18.108], [6.114, 0.239, 22.259], [0.681, 2.703, 18.08], [4.391, 2.733, 17.738], [9.613, 9.368, 23.725], [0.865, 8.075, 23.356], [4.364, 9.327, 21.774], [0.866, 1.357, 21.968], [7.702, 9.285, 19.721], [0.736, 4.038, 19.597], [4.365, 4.078, 21.774], [6.115, 1.675, 23.785], [6.115, 9.366, 23.73], [4.364, 8.073, 23.358], [4.296, 6.608, 14.148], [7.864, 1.356, 21.968], [2.614, 0.239, 22.26], [9.63, 1.313, 18.336], [0.864, 6.605, 21.967], [4.321, 9.102, 19.404], [9.613, 5.49, 22.26], [4.365, 2.824, 23.357], [-0.206, 4.243, 14.78], [4.226, 0.18, 18.138], [3.623, 6.042, 12.187], [8.493, 9.343, 15.518], [5.646, 6.111, 11.801], [9.881, 4.394, 13.473], [8.044, 7.692, 18.52], [9.641, 0.957, 16.209], [1.36, 8.754, 10.008], [7.846, 0.112, 18.237], [7.665, 5.106, 18.183], [2.303, 1.944, 16.191], [4.982, 7.916, 17.42], [6.22, 0.119, 15.038], [9.027, -0.054, 15.801], [9.202, 7.269, 14.985], [5.663, 4.252, 15.901], [9.509, 4.929, 15.692], [2.215, 6.362, 19.247], [2.034, 3.204, 15.776], [9.39, 7.516, 18.2]]}, "run_times": ["melt and quench of 2 cells with the learned potential PET-MAD, 64 runs (165 atoms): 2,127 to 4,550 s each on 4 vCPUs (AMD EPYC, Intel Xeon).", "r²SCAN relaxation, 126 runs (165 atoms): 375 to 9,217 s each on 16 vCPUs (AMD EPYC, Intel Xeon).", "HSE06 single point, 3 runs (165 atoms): 893 to 955 s each on 16 vCPUs (Intel Xeon).", "r²SCAN relaxation, with no result as it passed its time limit: 21,604 s on 16 vCPUs (Intel Xeon)."]}